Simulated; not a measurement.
{"formula": "Ca2B5O9Cl·H2O", "space_group": "P1", "property": "refractive index and optical absorption", "method": {"name": "r²SCAN by independent particles, moved to HSE06's gap, without excitons, local fields, phonons or spin–orbit coupling", "program": "dft", "known_error": "In our tests on 54 crystals with direct gaps over 1.2 eV, it missed the refractive index measured below the gap by 3% on average, while Abbe numbers were about a quarter too high, and absorption near the edge was often only half the measured."}, "notes": ["The onsets share the error of HSE06's gap. In our tests on 19 crystals other than halides to which it gave over 6 eV, HSE06 missed the measured gap, mostly an edge of absorption, by 0.65 eV on average, and was usually too narrow.", "The remaining notes are on the crystal's structure and ground state.", "The gap in r²SCAN is typically 20 to 30% too narrow, by our tests."], "values": {"refractive_index_at_long_wavelengths": 1.64, "electronic_permittivity": 2.69, "refractive_index_at_589_nm": 1.65, "refractive_index_at_589_nm_by_polarisation": {"at 38° from b": 1.64, "at 54° from c": 1.64, "at 16° from a": 1.68}, "birefringence_at_long_wavelengths": 0.043, "birefringence_at_589_nm": 0.044, "abbe_number": 74, "onset_of_direct_absorption_at_1_per_μm_eV": 7.66, "onset_above_band_gap_eV": 0.74, "onset_of_direct_absorption_at_10_per_μm_eV": 8.31, "direct_absorption_at_589_nm_per_μm": 0, "efficiency_of_an_ideal_solar_cell_0.5_μm_thick_by_direct_absorption_percent": 0.0}, "measured": ["Measured: refractive index 1.636 (parahilgardite, at 589 nm, single listed value).", "Measured: refractive index 1.636 (hilgardite, triclinic, single crystal, at 589 nm)."], "structure": {"cell": {"a": 6.272, "b": 6.464, "c": 6.563, "alpha": 74.04, "beta": 61.78, "gamma": 61.38}, "sites": [["Ca", "1a", 0, 0, 0], ["Ca", "1a", 0.1036, 0.5505, 0.5541], ["H", "1a", 0.6847, 0.5184, 1.0169], ["H", "1a", 0.9235, 0.4782, 0.0678], ["B", "1a", 0.0353, 0.0987, 0.5284], ["B", "1a", 0.3916, 0.997, 0.1326], ["B", "1a", 0.5037, 0.8779, 0.463], ["B", "1a", 0.6225, 0.4296, 0.5481], ["B", "1a", 0.6338, 0.0219, 0.6832], ["O", "1a", 0.1344, 0.0335, 0.2903], ["O", "1a", 0.2446, 0.0572, 0.5883], ["O", "1a", 0.4299, 0.9968, 0.9114], ["O", "1a", 0.469, 0.6551, 0.4997], ["O", "1a", 0.5208, 0.2694, 0.5897], ["O", "1a", 0.5857, 0.9441, 0.205], ["O", "1a", 0.7011, 0.8544, 0.5295], ["O", "1a", 0.8682, 0.3576, 0.5415], ["O", "1a", 0.8796, 0.969, 0.7006], ["O", "1a", 0.8769, 0.4339, 0.9694], ["Cl", "1a", 0.2901, 0.5296, 0.0806]], "relaxed_in": "r²SCAN", "starting_structure": "a measured one from the Crystallography Open Database"}, "ground_state": {"method": "r²SCAN", "program": "dft", "energy_above_hull_meV_per_atom": 0, "magnetic_order": "none"}, "notes_on_the_results": {"notes": ["Every transition is moved up by 1.12 eV, which makes the least direct gap 7.07 eV, as in HSE06. The band gap in HSE06 is 6.92 eV, and without phonons nothing is absorbed between the two.", "The transition across r²SCAN's least direct gap, at Γ, is weak: its Kane energy 2|p|²/m is 0.03 eV, as a mean over polarisations. The first transition at that point whose mean Kane energy is 1 eV or more lies 0.71 eV higher.", "Direct absorption that is under 1 per μm, but can still matter in a thick piece, begins at the least direct gap of 7.07 eV.", "Some polarisation reaches 1 per μm at 7.30 eV, and at 7.83 eV all of them do, a spread of 0.53 eV. The first polarisation lies at 41° from b and the last at 18° from c, 73° apart.", "Up to 14 eV, the mean ε₂, smoothed, has a peak of 3.4 at 10.5 eV."]}, "run_times": {"this_property": ["HSE06 single point with band energies (20 atoms, 3×3×3 k-mesh, bands at 8 k-points): 29 s on 16 vCPUs (AMD EPYC).", "r²SCAN single point with independent-particle optics, 2 runs (20 atoms, 120 k-points): 19 s (1 k-point for the optics, 46 empty bands) and 2.9 min (63 empty bands) on 16 vCPUs (AMD EPYC).", "Together these used 60 vCPU-minutes."]}}